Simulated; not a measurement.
{"formula": "AgBiCr4O14", "space_group": "I4", "property": "spontaneous polarisation and its reversal", "method": {"name": "r²SCAN, with a search for a non-polar structure from which the Berry phase could be followed, at 0 K", "program": "The DFT code, with our own scripts for that search"}, "notes": ["The reference was relaxed with its symmetry held, and is given with its own axes, origin and order of sites.", "The values leave out spin–orbit coupling.", "The remaining notes are on the crystal's structure and ground state.", "With spin–orbit coupling a gap in r²SCAN is usually too narrow, so it needn't be nearer the real one than the gap without."], "caution": "Some of these results are doubtful; see the notes after them.", "values": {"spontaneous_polarisation_μC_per_cm2": null, "switching_barrier_upper_bound_meV_per_atom": null, "polar_well_depth_upper_bound_meV_per_atom": null, "ideal_switching_field_upper_bound_MV_per_cm": null, "reference_energy_above_the_crystal_meV_per_atom": 514, "reference_structure": {"space_group": "I422", "cell": {"a": 9.128, "c": 6.188}, "sites": [["Ag", "2a", 0, 0, 0], ["Bi", "2b", 0, 0, 0.5], ["Cr", "8j", 0.1305, 0.6305, 0.25], ["O", "4d", 0, 0.5, 0.25], ["O", "8h", 0.2916, 0, 0], ["O", "16k", 0.1103, 0.2073, 0.6578]]}}, "structure": {"cell": {"a": 8.535, "c": 8.06}, "sites": [["Ag", "2a", 0, 0, -0.0071], ["Bi", "2a", 0, 0, 0.411], ["Cr", "8c", 0.1205, 0.3379, 0.7105], ["O", "4b", 0, 0.5, 0.1858], ["O", "8c", 0.0723, 0.246, 0.8743], ["O", "8c", 0.0994, 0.2255, 0.5492], ["O", "8c", 0.103, 0.8016, 0.223]], "relaxed_in": "r²SCAN", "starting_structure": "a measured one from the Crystallography Open Database"}, "ground_state": {"method": "r²SCAN", "program": "dft", "energy_above_hull_meV_per_atom": 0, "magnetic_order": "none"}, "notes_on_the_results": {"notes": ["No polarisation or barrier is given. The reference is a non-polar structure halfway to the reversed crystal, but it has no gap, or one under 0.15 eV, in r²SCAN (whose gaps are usually too narrow). Routes that move the atoms far, as a large turn of a group does, or that shear the cell much, as sliding layers do, aren't tried.", "Another reference, in space group I422, lies 748 meV per atom above the crystal. It gives no polarisation, since it has no gap, or one under 0.15 eV, in r²SCAN (whose gaps are usually too narrow).", "The reference lies so high that it says little of how firmly the crystal is polar, and no depth is given for the polar well.", "The remaining notes are on the crystal's structure and ground state.", "Without spin–orbit coupling, a wide gap in r²SCAN of an oxide of Bi is typically within about 10% of the measured edge of absorption."], "on_the_method": {"known_error": "In our tests on eight crystals a second program repeated the reference's energy within about 4 meV per atom, but those references all had sound paths to their crystals, and lay less than 200 meV per atom above them."}}, "run_times": {"this_property": ["The learned potential PET-OMat, screening of polarisation-switching paths (20 atoms, 2 paths): 12 s on 4 vCPUs (Intel Xeon).", "r²SCAN relaxation, 2 runs (20 atoms, 32 k-points): 1.7 min (15 steps) and 2.0 min (17 steps) on 4 vCPUs (AMD EPYC).", "r²SCAN relaxation, 2 runs (20 atoms): 38 s (160 k-points, 4 steps) and 1.8 min (144 k-points, 9 steps) on 16 vCPUs (AMD EPYC).", "r²SCAN single point, 2 runs (20 atoms): 12 s (360 k-points) and 14 s (7×7×7 k-mesh) on 16 vCPUs.", "Together these used 62 vCPU-minutes."]}}